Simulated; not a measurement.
{"material": "amorphous Hf₀.₆Ta₀.₄O₁.₆N₀.₄ on 4H-SiC", "family": "amorphous insulators on GaN and silicon carbide", "design": {"channel": "4H-SiC", "host": "Hf", "guest": "Ta", "share": 0.4, "nitrogen": 0.2}, "what": "one periodic stack of amorphous Hf₀.₆Ta₀.₄O₁.₆N₀.₄ and 4H-SiC(0001), with two interfaces", "formula": "Hf19Ta13C120H24N15O60Si120", "method": "Quenched from the melt with the learned potential PET-MAD, and partly relaxed in r²SCAN with the channel's inner planes held. The barriers use this stack's line-up, HSE06 edges for the channel, and dielectric-dependent PBE0 edges for the vibrating glass. The channel is two mirrored halves, whose backs are capped with hydrogen and face each other across a gap.", "check_against_measurements": {"summary": "Barriers for holes were compared with 18 photoemission values from three groups, mostly of simple oxides on GaN. A change of insulator within one group's values was 0.63 eV off, against 1.03 eV for predicting no change, but among the metal oxides alone it was hardly better than predicting no change. Barriers for electrons failed the same check (1.6 eV off, no better than no change), and oxynitrides, the interface's own dipole and the other properties are unchecked.", "properties": {"barrier for holes": {"bar": "missed, with an error in a change of 0.63 eV, where 0.5 was allowed and predicting no change gives 1.03", "least_change_taken_as_resolved": "0.65 eV"}}, "failed": {"barrier for electrons": "an error in a change of 1.63 eV, against a bar of 0.50 and 1.60 for predicting no change"}}, "known_limit": "Against 12 measured cases on GaN and SiC, ten of this method's conduction edges were within about 0.8 eV, as often high as low. MgO's was about 3 eV too low, and that of an oxide of Al and Ti 1.5 eV too high. So a change in the barrier for electrons between insulators was no better than predicting none.", "caveats": ["By our own rule, a cell is partly crystallised if its cations' strongest Bragg peak is over half a perfect crystal's. Glassy ones have 0.15 to 0.4 of it, and some lie between.", "The hybrid's gaps of these glasses can miss those of real films by about 2 eV either way. Silica's is 9.9 eV against a measured 8.9 (Afanas'ev and Stesmans, 2000), and MgO's barriers on GaN are 2.3 eV for holes and 0.1 for electrons, against a measured 1.2 and 2.8 (Supardan and colleagues, 2019)."], "against_photoemission": "This very pair wasn't compared. In the check's HfO₂ on 4H-SiC, the insulator's conduction edge over the channel's valence edge is 0.23 eV above one group's measured value, and the barrier for holes is 0.57 eV above one group's measured value. Nitrogen moves the valence edge, and this design may miss by another amount.", "quench_ps": 13.8, "partly_crystallised": false, "strongest_bragg_peak_of_the_cations": 0.304, "barriers_ev": {"electrons": -0.29, "holes": 1.571}, "r2scan_gap_at_one_k_point_ev": 2.043, "largest_force_left_ev_angstrom": 0.12, "structure_from_learned_potential": {"lattice_angstrom": [[9.228, 5.328, 0.0], [-9.228, 5.328, 0.0], [0.0, 0.0, 43.528]], "sites_fractional": [["Si", 0.0037, 0.4981, 0.6282], ["Si", 0.1705, 0.8349, 0.6285], ["Si", 0.0052, 0.0003, 0.6312], ["Si", 0.1698, 0.3314, 0.6302], ["Si", 0.3371, 0.6668, 0.6289], ["Si", 0.3383, 0.1665, 0.6311], ["Si", 0.5042, 0.5009, 0.6296], ["Si", 0.6699, 0.8316, 0.6311], ["Si", 0.501, 0.9995, 0.6304], ["Si", 0.671, 0.3345, 0.6292], ["Si", 0.8348, 0.6664, 0.6299], ["Si", 0.837, 0.168, 0.6303], ["C", 0.1701, 0.6675, 0.6149], ["C", 0.336, 0.0008, 0.6151], ["C", 0.1708, 0.1661, 0.6158], ["C", 0.3363, 0.4992, 0.6153], ["C", 0.5039, 0.834, 0.6159], ["C", 0.5026, 0.3338, 0.6154], ["C", 0.6685, 0.6661, 0.6151], ["C", 0.8366, 0.9998, 0.6167], ["C", 0.6688, 0.1659, 0.6158], ["C", 0.8372, 0.5005, 0.6148], ["C", 0.0025, 0.8335, 0.6154], ["C", 0.004, 0.3324, 0.6149], ["Si", 0.1672, 0.6669, 0.5715], ["Si", 0.3336, 0.0005, 0.5718], ["Si", 0.1673, 0.1665, 0.5723], ["Si", 0.3339, 0.4996, 0.5719], ["Si", 0.5009, 0.8336, 0.5722], ["Si", 0.5, 0.3334, 0.572], ["Si", 0.6667, 0.6665, 0.5719], ["Si", 0.8339, 0.9999, 0.5726], ["Si", 0.6669, 0.1663, 0.5722], ["Si", 0.8337, 0.5001, 0.5717], ["Si", 0.0003, 0.8337, 0.572], ["Si", 0.0007, 0.3328, 0.5717], ["C", 0.1667, 0.5, 0.5574], ["C", 0.3333, 0.8333, 0.5574], ["C", 0.1667, 1.0, 0.5574], ["C", 0.3333, 0.3333, 0.5574], ["C", 0.5, 0.6667, 0.5574], ["C", 0.5, 0.1667, 0.5574], ["C", 0.6667, 0.5, 0.5574], ["C", 0.8333, 0.8333, 0.5574], ["C", 0.6667, 1.0, 0.5574], ["C", 0.8333, 0.3333, 0.5574], ["C", 0.0, 0.6667, 0.5574], ["C", 0.0, 0.1667, 0.5574], ["Si", 0.1667, 0.5, 0.5139], ["Si", 0.3333, 0.8333, 0.5139], ["Si", 0.1667, 1.0, 0.5139], ["Si", 0.3333, 0.3333, 0.5139], ["Si", 0.5, 0.6667, 0.5139], ["Si", 0.5, 0.1667, 0.5139], ["Si", 0.6667, 0.5, 0.5139], ["Si", 0.8333, 0.8333, 0.5139], ["Si", 0.6667, 1.0, 0.5139], ["Si", 0.8333, 0.3333, 0.5139], ["Si", 0.0, 0.6667, 0.5139], ["Si", 0.0, 0.1667, 0.5139], ["C", 0.1667, 0.6667, 0.4994], ["C", 0.3333, 0.0, 0.4994], ["C", 0.1667, 0.1667, 0.4994], ["C", 0.3333, 0.5, 0.4994], ["C", 0.5, 0.8333, 0.4994], ["C", 0.5, 0.3333, 0.4994], ["C", 0.6667, 0.6667, 0.4994], ["C", 0.8333, 0.0, 0.4994], ["C", 0.6667, 0.1667, 0.4994], ["C", 0.8333, 0.5, 0.4994], ["C", 0.0, 0.8333, 0.4994], ["C", 0.0, 0.3333, 0.4994], ["Si", 0.1667, 0.6667, 0.456], ["Si", 0.3333, 0.0, 0.456], ["Si", 0.1667, 0.1667, 0.456], ["Si", 0.3333, 0.5, 0.456], ["Si", 0.5, 0.8333, 0.456], ["Si", 0.5, 0.3333, 0.456], ["Si", 0.6667, 0.6667, 0.456], ["Si", 0.8333, 0.0, 0.456], ["Si", 0.6667, 0.1667, 0.456], ["Si", 0.8333, 0.5, 0.456], ["Si", 0.0, 0.8333, 0.456], ["Si", 0.0, 0.3333, 0.456], ["C", 1.0, 0.5, 0.4417], ["C", 0.1667, 0.8333, 0.4417], ["C", 0.0, 0.0, 0.4417], ["C", 0.1667, 0.3333, 0.4417], ["C", 0.3333, 0.6667, 0.4417], ["C", 0.3333, 0.1667, 0.4417], ["C", 0.5, 0.5, 0.4417], ["C", 0.6667, 0.8333, 0.4417], ["C", 0.5, 1.0, 0.4417], ["C", 0.6667, 0.3333, 0.4417], ["C", 0.8333, 0.6667, 0.4417], ["C", 0.8333, 0.1667, 0.4417], ["Si", 1.0, 0.5, 0.3982], ["Si", 0.1667, 0.8333, 0.3982], ["Si", 0.0, 0.0, 0.3982], ["Si", 0.1667, 0.3333, 0.3982], ["Si", 0.3333, 0.6667, 0.3982], ["Si", 0.3333, 0.1667, 0.3982], ["Si", 0.5, 0.5, 0.3982], ["Si", 0.6667, 0.8333, 0.3982], ["Si", 0.5, 1.0, 0.3982], ["Si", 0.6667, 0.3333, 0.3982], ["Si", 0.8333, 0.6667, 0.3982], ["Si", 0.8333, 0.1667, 0.3982], ["C", 0.1667, 0.6667, 0.3837], ["C", 0.3333, 0.0, 0.3837], ["C", 0.1667, 0.1667, 0.3837], ["C", 0.3333, 0.5, 0.3837], ["C", 0.5, 0.8333, 0.3837], ["C", 0.5, 0.3333, 0.3837], ["C", 0.6667, 0.6667, 0.3837], ["C", 0.8333, 0.0, 0.3837], ["C", 0.6667, 0.1667, 0.3837], ["C", 0.8333, 0.5, 0.3837], ["C", 0.0, 0.8333, 0.3837], ["C", 0.0, 0.3333, 0.3837], ["H", 0.1667, 0.6667, 0.3591], ["H", 0.3333, 0.0, 0.3591], ["H", 0.1667, 0.1667, 0.3591], ["H", 0.3333, 0.5, 0.3591], ["H", 0.5, 0.8333, 0.3591], ["H", 0.5, 0.3333, 0.3591], ["H", 0.6667, 0.6667, 0.3591], ["H", 0.8333, 0.0, 0.3591], ["H", 0.6667, 0.1667, 0.3591], ["H", 0.8333, 0.5, 0.3591], ["H", 0.0, 0.8333, 0.3591], ["H", 0.0, 0.3333, 0.3591], ["Si", 0.9997, 0.5076, 0.0001], ["Si", 0.1653, 0.8382, 0.0004], ["Si", 0.9966, 0.0035, 0.0014], ["Si", 0.1637, 0.3372, 0.999], ["Si", 0.3298, 0.6684, 0.9981], ["Si", 0.3304, 0.1706, 0.9989], ["Si", 0.4999, 0.5082, 0.9982], ["Si", 0.6651, 0.8413, 0.9999], ["Si", 0.4992, 0.0068, 0.001], ["Si", 0.6664, 0.3433, 0.9994], ["Si", 0.8339, 0.675, 0.9999], ["Si", 0.8319, 0.1737, 0.0013], ["C", 0.1671, 0.672, 0.0144], ["C", 0.3319, 0.0053, 0.0139], ["C", 0.165, 0.1709, 0.0136], ["C", 0.3322, 0.5029, 0.0134], ["C", 0.4968, 0.8368, 0.0138], ["C", 0.4973, 0.3387, 0.013], ["C", 0.666, 0.6731, 0.0138], ["C", 0.8311, 0.0055, 0.0151], ["C", 0.6653, 0.1747, 0.0146], ["C", 0.833, 0.5069, 0.0143], ["C", 0.9996, 0.8381, 0.0151], ["C", 0.9993, 0.3394, 0.0143], ["Si", 0.167, 0.6675, 0.0577], ["Si", 0.333, 0.0009, 0.0577], ["Si", 0.1668, 0.1678, 0.0575], ["Si", 0.3334, 0.5005, 0.0572], ["Si", 0.4992, 0.8334, 0.0575], ["Si", 0.4993, 0.3344, 0.0572], ["Si", 0.6664, 0.6676, 0.0575], ["Si", 0.8327, 0.0006, 0.0582], ["Si", 0.6665, 0.1684, 0.058], ["Si", 0.8333, 0.5012, 0.0577], ["Si", 0.9997, 0.8336, 0.0581], ["Si", 0.0002, 0.3346, 0.0578], ["C", 0.1667, 0.5, 0.0722], ["C", 0.3333, 0.8333, 0.0722], ["C", 0.1667, 1.0, 0.0722], ["C", 0.3333, 0.3333, 0.0722], ["C", 0.5, 0.6667, 0.0722], ["C", 0.5, 0.1667, 0.0722], ["C", 0.6667, 0.5, 0.0722], ["C", 0.8333, 0.8333, 0.0722], ["C", 0.6667, 1.0, 0.0722], ["C", 0.8333, 0.3333, 0.0722], ["C", 0.0, 0.6667, 0.0722], ["C", 0.0, 0.1667, 0.0722], ["Si", 0.1667, 0.5, 0.1157], ["Si", 0.3333, 0.8333, 0.1157], ["Si", 0.1667, 1.0, 0.1157], ["Si", 0.3333, 0.3333, 0.1157], ["Si", 0.5, 0.6667, 0.1157], ["Si", 0.5, 0.1667, 0.1157], ["Si", 0.6667, 0.5, 0.1157], ["Si", 0.8333, 0.8333, 0.1157], ["Si", 0.6667, 1.0, 0.1157], ["Si", 0.8333, 0.3333, 0.1157], ["Si", 0.0, 0.6667, 0.1157], ["Si", 0.0, 0.1667, 0.1157], ["C", 0.1667, 0.6667, 0.1302], ["C", 0.3333, 0.0, 0.1302], ["C", 0.1667, 0.1667, 0.1302], ["C", 0.3333, 0.5, 0.1302], ["C", 0.5, 0.8333, 0.1302], ["C", 0.5, 0.3333, 0.1302], ["C", 0.6667, 0.6667, 0.1302], ["C", 0.8333, 0.0, 0.1302], ["C", 0.6667, 0.1667, 0.1302], ["C", 0.8333, 0.5, 0.1302], ["C", 0.0, 0.8333, 0.1302], ["C", 0.0, 0.3333, 0.1302], ["Si", 0.1667, 0.6667, 0.1735], ["Si", 0.3333, 0.0, 0.1735], ["Si", 0.1667, 0.1667, 0.1735], ["Si", 0.3333, 0.5, 0.1735], ["Si", 0.5, 0.8333, 0.1735], ["Si", 0.5, 0.3333, 0.1735], ["Si", 0.6667, 0.6667, 0.1735], ["Si", 0.8333, 0.0, 0.1735], ["Si", 0.6667, 0.1667, 0.1735], ["Si", 0.8333, 0.5, 0.1735], ["Si", 0.0, 0.8333, 0.1735], ["Si", 0.0, 0.3333, 0.1735], ["C", 1.0, 0.5, 0.1879], ["C", 0.1667, 0.8333, 0.1879], ["C", 0.0, 0.0, 0.1879], ["C", 0.1667, 0.3333, 0.1879], ["C", 0.3333, 0.6667, 0.1879], ["C", 0.3333, 0.1667, 0.1879], ["C", 0.5, 0.5, 0.1879], ["C", 0.6667, 0.8333, 0.1879], ["C", 0.5, 1.0, 0.1879], ["C", 0.6667, 0.3333, 0.1879], ["C", 0.8333, 0.6667, 0.1879], ["C", 0.8333, 0.1667, 0.1879], ["Si", 1.0, 0.5, 0.2314], ["Si", 0.1667, 0.8333, 0.2314], ["Si", 0.0, 0.0, 0.2314], ["Si", 0.1667, 0.3333, 0.2314], ["Si", 0.3333, 0.6667, 0.2314], ["Si", 0.3333, 0.1667, 0.2314], ["Si", 0.5, 0.5, 0.2314], ["Si", 0.6667, 0.8333, 0.2314], ["Si", 0.5, 1.0, 0.2314], ["Si", 0.6667, 0.3333, 0.2314], ["Si", 0.8333, 0.6667, 0.2314], ["Si", 0.8333, 0.1667, 0.2314], ["C", 0.1667, 0.6667, 0.2459], ["C", 0.3333, 0.0, 0.2459], ["C", 0.1667, 0.1667, 0.2459], ["C", 0.3333, 0.5, 0.2459], ["C", 0.5, 0.8333, 0.2459], ["C", 0.5, 0.3333, 0.2459], ["C", 0.6667, 0.6667, 0.2459], ["C", 0.8333, 0.0, 0.2459], ["C", 0.6667, 0.1667, 0.2459], ["C", 0.8333, 0.5, 0.2459], ["C", 0.0, 0.8333, 0.2459], ["C", 0.0, 0.3333, 0.2459], ["H", 0.1667, 0.6667, 0.2705], ["H", 0.3333, 0.0, 0.2705], ["H", 0.1667, 0.1667, 0.2705], ["H", 0.3333, 0.5, 0.2705], ["H", 0.5, 0.8333, 0.2705], ["H", 0.5, 0.3333, 0.2705], ["H", 0.6667, 0.6667, 0.2705], ["H", 0.8333, 0.0, 0.2705], ["H", 0.6667, 0.1667, 0.2705], ["H", 0.8333, 0.5, 0.2705], ["H", 0.0, 0.8333, 0.2705], ["H", 0.0, 0.3333, 0.2705], ["O", 0.9784, 0.9897, 0.9641], ["O", 0.3692, 0.864, 0.8419], ["Hf", 0.6644, 0.3369, 0.8253], ["O", 0.9924, 0.486, 0.7743], ["N", 0.1211, 0.7952, 0.7821], ["O", 0.9986, 0.8707, 0.9092], ["Ta", 0.6602, 0.6206, 0.818], ["O", 0.6781, 0.6868, 0.9137], ["Ta", 0.6832, 0.51, 0.9315], ["O", 0.9015, 0.471, 0.7176], ["O", 0.4178, 0.0596, 0.781], ["O", 0.0043, 0.3766, 0.8957], ["N", 0.937, 0.1629, 0.7981], ["Ta", 0.3165, 0.5051, 0.6938], ["O", 0.8347, 0.0244, 0.9134], ["O", 0.7978, 0.5912, 0.7811], ["O", 0.7502, 0.8593, 0.7356], ["O", 0.3301, 0.5301, 0.9022], ["N", 0.196, 0.0029, 0.8256], ["N", 0.2215, 0.2117, 0.8897], ["N", 0.3251, 0.6524, 0.9588], ["O", 0.106, 0.5917, 0.8314], ["O", 0.67, 0.3695, 0.9619], ["Ta", 0.1712, 0.6112, 0.7542], ["Hf", 0.7861, 0.969, 0.8227], ["O", 0.8394, 0.8161, 0.8036], ["N", 0.6634, 0.9616, 0.7804], ["N", 0.8423, 0.5443, 0.907], ["O", 0.4799, 0.4846, 0.8473], ["O", 0.3495, 0.3533, 0.7209], ["Ta", 0.0176, 0.6823, 0.9362], ["O", 0.3549, 0.7338, 0.7712], ["O", 0.5205, 0.3596, 0.9078], ["Hf", 0.4945, 0.0097, 0.8736], ["O", 0.0327, 0.9913, 0.7641], ["O", 0.5142, 0.0204, 0.9632], ["O", 0.3239, 0.1666, 0.9608], ["O", 0.0239, 0.0073, 0.6687], ["N", 0.347, 0.1657, 0.6711], ["Hf", 0.0386, 0.3743, 0.808], ["O", 0.0082, 0.4985, 0.6662], ["O", 0.1281, 0.6504, 0.9052], ["O", 0.0502, 0.7693, 0.859], ["O", 0.5222, 0.8747, 0.9086], ["Ta", 0.5464, 0.7957, 0.7546], ["O", 0.1667, 0.3745, 0.8431], ["Ta", 0.1839, 0.7978, 0.8268], ["Ta", 0.9446, 0.7843, 0.7691], ["Ta", 0.2365, 0.0457, 0.7827], ["O", 0.6721, 0.8172, 0.6682], ["O", 0.2752, 0.2349, 0.7816], ["O", 0.531, 0.1859, 0.8508], ["O", 0.5055, 0.5023, 0.6689], ["O", 0.1508, 0.3387, 0.9614], ["Hf", 0.5237, 0.3337, 0.6949], ["O", 0.646, 0.5108, 0.725], ["N", 0.8388, 0.6854, 0.9596], ["N", 0.1759, 0.3343, 0.6704], ["O", 0.5159, 0.5275, 0.9601], ["Hf", 0.8677, 0.1743, 0.8795], ["O", 0.8051, 0.194, 0.7355], ["O", 0.7145, 0.2846, 0.7851], ["O", 0.1844, 0.747, 0.7218], ["O", 0.863, 0.345, 0.844], ["O", 0.5478, 0.4139, 0.7971], ["Hf", 0.8862, 0.0729, 0.7555], ["O", 0.6954, 0.0467, 0.8517], ["Hf", 0.9962, 0.6583, 0.6916], ["O", 0.8172, 0.1685, 0.9638], ["O", 0.0314, 0.1863, 0.7221], ["Hf", 0.7592, 0.4342, 0.7504], ["Hf", 0.4918, 0.6907, 0.9314], ["O", 0.5792, 0.2465, 0.7303], ["Ta", 0.3113, 0.4023, 0.8694], ["N", 0.324, 0.023, 0.8959], ["Hf", 0.3375, 0.9422, 0.7006], ["Hf", 0.3927, 0.4308, 0.7667], ["Ta", 0.3502, 0.1847, 0.9173], ["Hf", 0.1092, 0.9938, 0.8695], ["O", 0.8486, 0.1868, 0.6674], ["O", 0.4915, 0.6475, 0.7204], ["O", 0.5493, 0.6435, 0.7811], ["Ta", 0.8478, 0.864, 0.9339], ["O", 0.1723, 0.8284, 0.6672], ["O", 0.6692, 0.3413, 0.6665], ["O", 0.483, 0.9905, 0.6675], ["O", 0.2243, 0.4608, 0.7797], ["O", 0.765, 0.5433, 0.8417], ["Hf", 0.1487, 0.4848, 0.9336], ["Hf", 0.599, 0.101, 0.7589], ["O", 0.4921, 0.9276, 0.7293], ["O", 0.1526, 0.8351, 0.9627], ["Hf", 0.9656, 0.5373, 0.8709], ["O", 0.6435, 0.7617, 0.8395], ["N", 0.8377, 0.6703, 0.6689], ["Ta", 0.6641, 0.0315, 0.9381], ["N", 0.0097, 0.5285, 0.9604], ["N", 0.6673, 0.8552, 0.9596], ["O", 0.6883, 0.1568, 0.9035], ["O", 0.2513, 0.0407, 0.7265], ["Hf", 0.7117, 0.7082, 0.7006], ["O", 0.9479, 0.0443, 0.8579], ["Hf", 0.1723, 0.1439, 0.6982], ["O", 0.9147, 0.7372, 0.7265], ["O", 0.3347, 0.6543, 0.6667], ["N", 0.1728, 0.4931, 0.721], ["Hf", 0.962, 0.3179, 0.7009]]}, "structure_after_r2scan": {"lattice_angstrom": [[9.228, 5.328, 0.0], [-9.228, 5.328, 0.0], [0.0, 0.0, 43.528]], "sites_fractional": [["Si", 0.0023, 0.4953, 0.6279], ["Si", 0.1687, 0.8315, 0.6283], ["Si", 0.0033, 0.9976, 0.6308], ["Si", 0.1675, 0.3281, 0.6302], ["Si", 0.336, 0.6639, 0.6289], ["Si", 0.3362, 0.1623, 0.631], ["Si", 0.5034, 0.4981, 0.6294], ["Si", 0.669, 0.8287, 0.6312], ["Si", 0.4997, 0.9961, 0.6303], ["Si", 0.6699, 0.3316, 0.629], ["Si", 0.8339, 0.6635, 0.6297], ["Si", 0.8351, 0.1651, 0.6301], ["C", 0.1692, 0.6648, 0.6149], ["C", 0.3346, 0.9974, 0.6151], ["C", 0.1695, 0.1637, 0.6158], ["C", 0.3351, 0.4965, 0.6155], ["C", 0.503, 0.8312, 0.616], ["C", 0.5013, 0.3309, 0.6155], ["C", 0.6676, 0.6637, 0.615], ["C", 0.8352, 0.9974, 0.6167], ["C", 0.6673, 0.1631, 0.6158], ["C", 0.836, 0.4977, 0.6147], ["C", 0.0015, 0.8314, 0.6154], ["C", 0.0024, 0.3297, 0.6148], ["Si", 0.1672, 0.6665, 0.5715], ["Si", 0.3334, 0.9999, 0.5718], ["Si", 0.1672, 0.1661, 0.5722], ["Si", 0.3337, 0.4991, 0.5719], ["Si", 0.5008, 0.8331, 0.5722], ["Si", 0.4997, 0.3328, 0.572], ["Si", 0.6666, 0.666, 0.5719], ["Si", 0.8336, 0.9994, 0.5726], ["Si", 0.6666, 0.1657, 0.5721], ["Si", 0.8335, 0.4996, 0.5716], ["Si", 0.0002, 0.8333, 0.5719], ["Si", 0.0004, 0.3324, 0.5717], ["C", 0.1667, 0.5, 0.5574], ["C", 0.3333, 0.8333, 0.5574], ["C", 0.1667, 1.0, 0.5574], ["C", 0.3333, 0.3333, 0.5574], ["C", 0.5, 0.6667, 0.5574], ["C", 0.5, 0.1667, 0.5574], ["C", 0.6667, 0.5, 0.5574], ["C", 0.8333, 0.8333, 0.5574], ["C", 0.6667, 1.0, 0.5574], ["C", 0.8333, 0.3333, 0.5574], ["C", 0.0, 0.6667, 0.5574], ["C", 0.0, 0.1667, 0.5574], ["Si", 0.1667, 0.5, 0.5139], ["Si", 0.3333, 0.8333, 0.5139], ["Si", 0.1667, 1.0, 0.5139], ["Si", 0.3333, 0.3333, 0.5139], ["Si", 0.5, 0.6667, 0.5139], ["Si", 0.5, 0.1667, 0.5139], ["Si", 0.6667, 0.5, 0.5139], ["Si", 0.8333, 0.8333, 0.5139], ["Si", 0.6667, 1.0, 0.5139], ["Si", 0.8333, 0.3333, 0.5139], ["Si", 0.0, 0.6667, 0.5139], ["Si", 0.0, 0.1667, 0.5139], ["C", 0.1667, 0.6667, 0.4994], ["C", 0.3333, 0.0, 0.4994], ["C", 0.1667, 0.1667, 0.4994], ["C", 0.3333, 0.5, 0.4994], ["C", 0.5, 0.8333, 0.4994], ["C", 0.5, 0.3333, 0.4994], ["C", 0.6667, 0.6667, 0.4994], ["C", 0.8333, 0.0, 0.4994], ["C", 0.6667, 0.1667, 0.4994], ["C", 0.8333, 0.5, 0.4994], ["C", 0.0, 0.8333, 0.4994], ["C", 0.0, 0.3333, 0.4994], ["Si", 0.1667, 0.6667, 0.456], ["Si", 0.3333, 0.0, 0.456], ["Si", 0.1667, 0.1667, 0.456], ["Si", 0.3333, 0.5, 0.456], ["Si", 0.5, 0.8333, 0.456], ["Si", 0.5, 0.3333, 0.456], ["Si", 0.6667, 0.6667, 0.456], ["Si", 0.8333, 0.0, 0.456], ["Si", 0.6667, 0.1667, 0.456], ["Si", 0.8333, 0.5, 0.456], ["Si", 0.0, 0.8333, 0.456], ["Si", 0.0, 0.3333, 0.456], ["C", 1.0, 0.5, 0.4417], ["C", 0.1667, 0.8333, 0.4417], ["C", 0.0, 0.0, 0.4417], ["C", 0.1667, 0.3333, 0.4417], ["C", 0.3333, 0.6667, 0.4417], ["C", 0.3333, 0.1667, 0.4417], ["C", 0.5, 0.5, 0.4417], ["C", 0.6667, 0.8333, 0.4417], ["C", 0.5, 1.0, 0.4417], ["C", 0.6667, 0.3333, 0.4417], ["C", 0.8333, 0.6667, 0.4417], ["C", 0.8333, 0.1667, 0.4417], ["Si", 1.0, 0.5, 0.3982], ["Si", 0.1667, 0.8333, 0.3982], ["Si", 0.0, 0.0, 0.3982], ["Si", 0.1667, 0.3333, 0.3982], ["Si", 0.3333, 0.6667, 0.3982], ["Si", 0.3333, 0.1667, 0.3982], ["Si", 0.5, 0.5, 0.3982], ["Si", 0.6667, 0.8333, 0.3982], ["Si", 0.5, 1.0, 0.3982], ["Si", 0.6667, 0.3333, 0.3982], ["Si", 0.8333, 0.6667, 0.3982], ["Si", 0.8333, 0.1667, 0.3982], ["C", 0.1667, 0.6667, 0.3837], ["C", 0.3333, 0.0, 0.3837], ["C", 0.1667, 0.1667, 0.3837], ["C", 0.3333, 0.5, 0.3837], ["C", 0.5, 0.8333, 0.3837], ["C", 0.5, 0.3333, 0.3837], ["C", 0.6667, 0.6667, 0.3837], ["C", 0.8333, 0.0, 0.3837], ["C", 0.6667, 0.1667, 0.3837], ["C", 0.8333, 0.5, 0.3837], ["C", 0.0, 0.8333, 0.3837], ["C", 0.0, 0.3333, 0.3837], ["H", 0.1667, 0.6667, 0.3591], ["H", 0.3333, 0.0, 0.3591], ["H", 0.1667, 0.1667, 0.3591], ["H", 0.3333, 0.5, 0.3591], ["H", 0.5, 0.8333, 0.3591], ["H", 0.5, 0.3333, 0.3591], ["H", 0.6667, 0.6667, 0.3591], ["H", 0.8333, 0.0, 0.3591], ["H", 0.6667, 0.1667, 0.3591], ["H", 0.8333, 0.5, 0.3591], ["H", 0.0, 0.8333, 0.3591], ["H", 0.0, 0.3333, 0.3591], ["Si", 0.9988, 0.5049, 0.0005], ["Si", 0.1646, 0.8353, 0.0005], ["Si", 0.9957, 0.0003, 0.0014], ["Si", 0.1625, 0.3336, 0.9994], ["Si", 0.3287, 0.6649, 0.9982], ["Si", 0.3297, 0.1675, 0.9989], ["Si", 0.4987, 0.5042, 0.9985], ["Si", 0.6642, 0.8379, 0.9998], ["Si", 0.4985, 0.0037, 0.0009], ["Si", 0.6656, 0.3398, 0.9998], ["Si", 0.8333, 0.6713, 0.0], ["Si", 0.8311, 0.1704, 0.0013], ["C", 0.1664, 0.6697, 0.0146], ["C", 0.3315, 0.0026, 0.0138], ["C", 0.1641, 0.1676, 0.0136], ["C", 0.3313, 0.4998, 0.0137], ["C", 0.4961, 0.8343, 0.0138], ["C", 0.4966, 0.3356, 0.0132], ["C", 0.6653, 0.6703, 0.0137], ["C", 0.8308, 0.003, 0.015], ["C", 0.6647, 0.1718, 0.0146], ["C", 0.832, 0.5039, 0.0145], ["C", 0.9989, 0.8357, 0.0151], ["C", 0.9981, 0.3365, 0.0143], ["Si", 0.167, 0.6671, 0.0577], ["Si", 0.3329, 0.0003, 0.0577], ["Si", 0.1665, 0.167, 0.0575], ["Si", 0.3331, 0.4998, 0.0572], ["Si", 0.4989, 0.8328, 0.0574], ["Si", 0.499, 0.3337, 0.0572], ["Si", 0.6663, 0.6672, 0.0574], ["Si", 0.8325, 0.0001, 0.0581], ["Si", 0.6663, 0.1679, 0.0579], ["Si", 0.8332, 0.5007, 0.0578], ["Si", 0.9995, 0.8332, 0.0581], ["Si", 0.9998, 0.334, 0.0578], ["C", 0.1667, 0.5, 0.0722], ["C", 0.3333, 0.8333, 0.0722], ["C", 0.1667, 1.0, 0.0722], ["C", 0.3333, 0.3333, 0.0722], ["C", 0.5, 0.6667, 0.0722], ["C", 0.5, 0.1667, 0.0722], ["C", 0.6667, 0.5, 0.0722], ["C", 0.8333, 0.8333, 0.0722], ["C", 0.6667, 1.0, 0.0722], ["C", 0.8333, 0.3333, 0.0722], ["C", 0.0, 0.6667, 0.0722], ["C", 0.0, 0.1667, 0.0722], ["Si", 0.1667, 0.5, 0.1157], ["Si", 0.3333, 0.8333, 0.1157], ["Si", 0.1667, 1.0, 0.1157], ["Si", 0.3333, 0.3333, 0.1157], ["Si", 0.5, 0.6667, 0.1157], ["Si", 0.5, 0.1667, 0.1157], ["Si", 0.6667, 0.5, 0.1157], ["Si", 0.8333, 0.8333, 0.1157], ["Si", 0.6667, 1.0, 0.1157], ["Si", 0.8333, 0.3333, 0.1157], ["Si", 0.0, 0.6667, 0.1157], ["Si", 0.0, 0.1667, 0.1157], ["C", 0.1667, 0.6667, 0.1302], ["C", 0.3333, 0.0, 0.1302], ["C", 0.1667, 0.1667, 0.1302], ["C", 0.3333, 0.5, 0.1302], ["C", 0.5, 0.8333, 0.1302], ["C", 0.5, 0.3333, 0.1302], ["C", 0.6667, 0.6667, 0.1302], ["C", 0.8333, 0.0, 0.1302], ["C", 0.6667, 0.1667, 0.1302], ["C", 0.8333, 0.5, 0.1302], ["C", 0.0, 0.8333, 0.1302], ["C", 0.0, 0.3333, 0.1302], ["Si", 0.1667, 0.6667, 0.1735], ["Si", 0.3333, 0.0, 0.1735], ["Si", 0.1667, 0.1667, 0.1735], ["Si", 0.3333, 0.5, 0.1735], ["Si", 0.5, 0.8333, 0.1735], ["Si", 0.5, 0.3333, 0.1735], ["Si", 0.6667, 0.6667, 0.1735], ["Si", 0.8333, 0.0, 0.1735], ["Si", 0.6667, 0.1667, 0.1735], ["Si", 0.8333, 0.5, 0.1735], ["Si", 0.0, 0.8333, 0.1735], ["Si", 0.0, 0.3333, 0.1735], ["C", 1.0, 0.5, 0.1879], ["C", 0.1667, 0.8333, 0.1879], ["C", 0.0, 0.0, 0.1879], ["C", 0.1667, 0.3333, 0.1879], ["C", 0.3333, 0.6667, 0.1879], ["C", 0.3333, 0.1667, 0.1879], ["C", 0.5, 0.5, 0.1879], ["C", 0.6667, 0.8333, 0.1879], ["C", 0.5, 1.0, 0.1879], ["C", 0.6667, 0.3333, 0.1879], ["C", 0.8333, 0.6667, 0.1879], ["C", 0.8333, 0.1667, 0.1879], ["Si", 1.0, 0.5, 0.2314], ["Si", 0.1667, 0.8333, 0.2314], ["Si", 0.0, 0.0, 0.2314], ["Si", 0.1667, 0.3333, 0.2314], ["Si", 0.3333, 0.6667, 0.2314], ["Si", 0.3333, 0.1667, 0.2314], ["Si", 0.5, 0.5, 0.2314], ["Si", 0.6667, 0.8333, 0.2314], ["Si", 0.5, 1.0, 0.2314], ["Si", 0.6667, 0.3333, 0.2314], ["Si", 0.8333, 0.6667, 0.2314], ["Si", 0.8333, 0.1667, 0.2314], ["C", 0.1667, 0.6667, 0.2459], ["C", 0.3333, 0.0, 0.2459], ["C", 0.1667, 0.1667, 0.2459], ["C", 0.3333, 0.5, 0.2459], ["C", 0.5, 0.8333, 0.2459], ["C", 0.5, 0.3333, 0.2459], ["C", 0.6667, 0.6667, 0.2459], ["C", 0.8333, 0.0, 0.2459], ["C", 0.6667, 0.1667, 0.2459], ["C", 0.8333, 0.5, 0.2459], ["C", 0.0, 0.8333, 0.2459], ["C", 0.0, 0.3333, 0.2459], ["H", 0.1667, 0.6667, 0.2705], ["H", 0.3333, 0.0, 0.2705], ["H", 0.1667, 0.1667, 0.2705], ["H", 0.3333, 0.5, 0.2705], ["H", 0.5, 0.8333, 0.2705], ["H", 0.5, 0.3333, 0.2705], ["H", 0.6667, 0.6667, 0.2705], ["H", 0.8333, 0.0, 0.2705], ["H", 0.6667, 0.1667, 0.2705], ["H", 0.8333, 0.5, 0.2705], ["H", 0.0, 0.8333, 0.2705], ["H", 0.0, 0.3333, 0.2705], ["O", 0.9759, 0.9833, 0.9639], ["O", 0.3618, 0.8458, 0.8419], ["Hf", 0.6583, 0.3242, 0.8255], ["O", 0.9825, 0.4668, 0.7735], ["N", 0.1111, 0.7731, 0.7815], ["O", 0.9943, 0.8615, 0.909], ["Ta", 0.6451, 0.6036, 0.8187], ["O", 0.6755, 0.6785, 0.9141], ["Ta", 0.6803, 0.5015, 0.9318], ["O", 0.9023, 0.4621, 0.7171], ["O", 0.405, 0.0372, 0.7797], ["O", 0.9985, 0.3644, 0.8969], ["N", 0.9283, 0.1465, 0.798], ["Ta", 0.3132, 0.4981, 0.6934], ["O", 0.8314, 0.0154, 0.913], ["O", 0.7888, 0.5681, 0.7808], ["O", 0.7437, 0.8465, 0.7351], ["O", 0.322, 0.5184, 0.9031], ["N", 0.1849, 0.9824, 0.8247], ["N", 0.2139, 0.1965, 0.89], ["N", 0.3229, 0.6461, 0.959], ["O", 0.0945, 0.5756, 0.8311], ["O", 0.6703, 0.3635, 0.9622], ["Ta", 0.1626, 0.6018, 0.7539], ["Hf", 0.7772, 0.9513, 0.8227], ["O", 0.8255, 0.7936, 0.8038], ["N", 0.6574, 0.948, 0.7797], ["N", 0.8394, 0.5365, 0.9073], ["O", 0.4604, 0.4685, 0.8476], ["O", 0.3444, 0.3436, 0.7205], ["Ta", 0.0163, 0.6779, 0.9364], ["O", 0.3466, 0.716, 0.7709], ["O", 0.5163, 0.3479, 0.9082], ["Hf", 0.4881, 0.9929, 0.8731], ["O", 0.0209, 0.9714, 0.7645], ["O", 0.5138, 0.0152, 0.9629], ["O", 0.3227, 0.1616, 0.961], ["O", 0.0201, 0.0034, 0.6685], ["N", 0.3421, 0.1576, 0.6711], ["Hf", 0.0311, 0.3586, 0.8074], ["O", 0.0075, 0.4949, 0.6659], ["O", 0.1231, 0.6404, 0.9054], ["O", 0.0463, 0.7555, 0.8594], ["O", 0.5187, 0.8652, 0.9089], ["Ta", 0.5402, 0.7814, 0.7541], ["O", 0.1428, 0.3506, 0.8452], ["Ta", 0.1767, 0.7828, 0.8267], ["Ta", 0.933, 0.7633, 0.7696], ["Ta", 0.2256, 0.0281, 0.7814], ["O", 0.6708, 0.8112, 0.6683], ["O", 0.2688, 0.2175, 0.7807], ["O", 0.5253, 0.1683, 0.8498], ["O", 0.5046, 0.4967, 0.6689], ["O", 0.1474, 0.3321, 0.9619], ["Hf", 0.5207, 0.3245, 0.6946], ["O", 0.6445, 0.4973, 0.7245], ["N", 0.8377, 0.6783, 0.9596], ["N", 0.1703, 0.3268, 0.6705], ["O", 0.5134, 0.5209, 0.9603], ["Hf", 0.8649, 0.1641, 0.8783], ["O", 0.8003, 0.1851, 0.7356], ["O", 0.7014, 0.2676, 0.7852], ["O", 0.1806, 0.7389, 0.7217], ["O", 0.8529, 0.3308, 0.845], ["O", 0.534, 0.3996, 0.7984], ["Hf", 0.8789, 0.0599, 0.755], ["O", 0.6904, 0.0319, 0.8514], ["Hf", 0.9937, 0.6507, 0.6914], ["O", 0.8153, 0.162, 0.9636], ["O", 0.0275, 0.1768, 0.7226], ["Hf", 0.7565, 0.416, 0.7495], ["Hf", 0.4874, 0.6812, 0.9314], ["O", 0.5728, 0.2305, 0.7294], ["Ta", 0.2949, 0.3874, 0.8703], ["N", 0.322, 0.0105, 0.8962], ["Hf", 0.3337, 0.9339, 0.7001], ["Hf", 0.384, 0.4161, 0.767], ["Ta", 0.3458, 0.1726, 0.9173], ["Hf", 0.1033, 0.9799, 0.869], ["O", 0.8453, 0.1811, 0.6674], ["O", 0.4887, 0.6351, 0.72], ["O", 0.5396, 0.6286, 0.7808], ["Ta", 0.8443, 0.857, 0.934], ["O", 0.1685, 0.8227, 0.6672], ["O", 0.667, 0.3362, 0.6664], ["O", 0.4809, 0.9857, 0.6675], ["O", 0.2165, 0.4421, 0.7809], ["O", 0.7495, 0.5297, 0.8422], ["Hf", 0.1428, 0.4758, 0.9343], ["Hf", 0.5904, 0.0855, 0.7586], ["O", 0.4856, 0.9119, 0.7289], ["O", 0.1516, 0.8303, 0.9628], ["Hf", 0.9624, 0.5246, 0.8719], ["O", 0.6273, 0.7459, 0.8395], ["N", 0.8368, 0.6641, 0.6688], ["Ta", 0.6633, 0.0259, 0.9377], ["N", 0.0074, 0.524, 0.9608], ["N", 0.665, 0.8485, 0.9594], ["O", 0.6856, 0.1467, 0.9028], ["O", 0.2429, 0.0281, 0.7266], ["Hf", 0.7067, 0.6966, 0.6998], ["O", 0.9413, 0.0271, 0.8572], ["Hf", 0.1677, 0.1357, 0.698], ["O", 0.9071, 0.7217, 0.7268], ["O", 0.3331, 0.6494, 0.6669], ["N", 0.1711, 0.4858, 0.721], ["Hf", 0.9612, 0.309, 0.7006]]}, "definitions": "The barrier for holes is the channel's valence edge less the insulator's, and that for electrons is the insulator's conduction edge less the channel's. By our own rule, the glass's valence edge passes over one filled level for every 20 anions, which in oxides usually puts it 0.2 to 0.7 eV under the highest, and with nitrogen can put it further. Its conduction edge passes over up to as many empty levels that are spread over fewer than ten atoms.", "run_times": ["r²SCAN and HSE06 on the channel's crystal (8 atoms): 8 s on 16 vCPUs (Intel Xeon).", "melt, quench and vibrations of the glass with PET-MAD, 6 runs (105 atoms): 823 to 2,530 s each on 4 vCPUs (AMD EPYC, Intel Xeon).", "r²SCAN relaxation of the glass in the DFT code, 6 runs (105 atoms): 211 to 1,931 s each on 16 vCPUs (AMD EPYC, Intel Xeon).", "levels of the glass in the DFT code, once with HSE06 and twice with dielectric-dependent PBE0, 6 runs (105 atoms): 334 to 1,585 s each on 16 vCPUs (AMD EPYC, Intel Xeon).", "melt and quench of the insulator on the channel with PET-MAD, 10 runs (275 atoms): 634 to 3,030 s each on 16 vCPUs (AMD EPYC, Intel Xeon).", "r²SCAN relaxation of the stack in the DFT code, 10 runs (371 atoms): 247 to 901 s each on 16 vCPUs (AMD EPYC, Intel Xeon)."]}